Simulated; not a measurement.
{"formula": "BaCa2BiAs", "space_group": "P4mm", "property": "Seebeck coefficient against doping and temperature", "of": {"carriers": "electrons"}, "method": {"name": "Boltzmann equation at a constant relaxation time, on r²SCAN's bands with spin–orbit coupling and without rVV10", "program": "The DFT code and BoltzTraP2 26.3.1", "known_error": "In our only tests with gaps over 1 eV in r²SCAN, on three oxides and TiCoSb, whose gaps reach 2.2 eV, it fell short of all 14 measured coefficients, typically by a third."}, "notes": ["BoltzTraP2 interpolated the bands from 126 k-points that symmetry leaves distinct, and misses further points near the edges by about 1 meV.", "Each mass is that of one parabolic band with as many electrons and the same conductivity or Seebeck coefficient.", "The values without an axis are for grains of all orientations side by side.", "While one sign of carrier conducts, the coefficient depends on how the relaxation time changes with energy, and not on its length. The second set of values has scattering in proportion to the density of states, which in doped crystals missed measurements by more, nearly always falling short, and sometimes had the wrong sign.", "Doping only moves the Fermi level in the static crystal's bands, which is crude at 10²¹ per cm³. Phonon drag and polarons are left out, and whether the crystal can be so doped or so heated isn't calculated.", "The remaining notes are on the crystal's structure and ground state.", "Without spin–orbit coupling, the gap in r²SCAN+rVV10 of a compound of Pb, Bi or Po can be far wider than the real one, as it is in PbTe and Bi₂Te₃.", "With spin–orbit coupling a gap in r²SCAN+rVV10 is usually too narrow, so it needn't be nearer the real one than the gap without."], "structure": {"cell": {"a": 5.318, "c": 7.054}, "sites": [["Ba", "1a", 0, 0, 0], ["Ca", "2c", 0.5, 0, 0.4284], ["Bi", "1b", 0.5, 0.5, 0.1457], ["As", "1a", 0, 0, 0.5571]], "relaxed_in": "r²SCAN+rVV10", "starting_structure": "a calculated one from the Alexandria database"}, "values": {"net_doping_per_cm3": [1e+18, 1e+19, 1e+20, 1e+21], "seebeck_coefficient_microvolt_per_K": {"300 K": [-338, -171, -86, -47], "600 K": [-493, -306, -162, -82], "900 K": [-597, -403, -232, -115]}, "seebeck_coefficient_with_scattering_by_density_of_states_microvolt_per_K": {"300 K": [-260, -80, -31, 28], "600 K": [-368, -179, -54, 29], "900 K": [-454, -260, -97, 7]}, "seebeck_coefficient_by_axis_microvolt_per_K": {"a": {"300 K": [-343, -178, -88, -36], "600 K": [-498, -310, -160, -62], "900 K": [-590, -395, -220, -88]}, "c": {"300 K": [-325, -152, -79, -78], "600 K": [-478, -293, -171, -132], "900 K": [-619, -427, -270, -171]}}, "conductivity_over_relaxation_time_1e18_per_ohm_m_s": {"300 K": [0.097, 0.89, 6.6, 41], "600 K": [0.074, 0.72, 6.0, 37], "900 K": [0.057, 0.56, 5.0, 33]}, "conductivity_over_relaxation_time_by_axis_1e18_per_ohm_m_s": {"a": {"300 K": [0.11, 0.99, 7.9, 45], "600 K": [0.085, 0.83, 7.2, 39], "900 K": [0.065, 0.64, 5.7, 33]}, "c": {"300 K": [0.079, 0.69, 3.9, 32], "600 K": [0.053, 0.5, 3.8, 32], "900 K": [0.041, 0.4, 3.6, 32]}}, "undoped_seebeck_coefficient_microvolt_per_K": {"900 K": -597}, "undoped_seebeck_coefficient_with_scattering_by_density_of_states_microvolt_per_K": {"900 K": -725}, "undoped_seebeck_coefficient_by_axis_microvolt_per_K": {"a": {"900 K": -534}, "c": {"900 K": -836}}, "undoped_conductivity_over_relaxation_time_1e18_per_ohm_m_s": {"900 K": 0.0016}, "undoped_conductivity_over_relaxation_time_by_axis_1e18_per_ohm_m_s": {"a": {"900 K": 0.002}, "c": {"900 K": 0.001}}, "undoped_carriers_of_each_sign_per_cm3": {"900 K": 2.4e+16}, "fermi_level_above_the_conduction_band_bottom_eV": {"300 K": [-0.03, 0.04, 0.17, 0.39], "600 K": [-0.14, -0.02, 0.14, 0.37], "900 K": [-0.3, -0.12, 0.08, 0.33]}, "conductivity_mass_in_electron_masses": {"300 K": [0.29, 0.32, 0.43, 0.69], "600 K": [0.38, 0.39, 0.47, 0.77], "900 K": [0.5, 0.5, 0.56, 0.86]}, "seebeck_mass_in_electron_masses": {"300 K": [0.3, 0.34, 0.65, 1.6], "600 K": [0.5, 0.53, 0.74, 1.4], "900 K": [0.74, 0.76, 0.9, 1.4]}, "highest_power_factor_over_relaxation_time_1e10_W_per_m_K2_s": {"300 K": 9.1, "600 K": 25, "900 K": 43}, "doping_at_that_power_factor_per_cm3": {"300 K": 9e+20, "600 K": 9e+20, "900 K": 9e+20}, "seebeck_coefficient_at_that_power_factor_microvolt_per_K": {"300 K": -49, "600 K": -87, "900 K": -118}, "with_a_coefficient_of_at_least_100_microvolt_per_K": {"highest_power_factor_over_relaxation_time_1e10_W_per_m_K2_s": {"300 K": 4.6, "600 K": 23}, "doping_at_that_power_factor_per_cm3": {"300 K": 7e+19, "600 K": 5e+20}, "seebeck_coefficient_at_that_power_factor_microvolt_per_K": {"300 K": -100, "600 K": -100}}, "gap_of_these_bands_eV": 1.36}, "ground_state": {"method": "r²SCAN+rVV10", "program": "dft", "energy_above_hull_meV_per_atom": 101, "magnetic_order": "none"}, "notes_on_the_results": {"notes": ["The bands have a gap of 1.36 eV, against a gap of 1.68 eV without spin–orbit coupling.", "Within 0.3 eV of their bottom, the conduction bands have minima at Γ (one valley) and at Γ (one valley, 0.10 eV higher).", "The undoped values hang on the gap, and the coefficient above all on the assumption that electrons and holes have the same relaxation time. At 900 K they hold only for a perfect crystal, since a real one's defects can outnumber so few carriers. At 300 and 600 K the gap is too wide for the sums to give them.", "The highest power factor is sought among the dopings of 10¹⁷ to 10²¹ per cm³ that give the coefficient the carriers' own sign, and leave the Fermi level within 0.5 eV of the gap. At 300 and 600 K its coefficient is under 100 μV/K in size, so the carriers' own conduction of heat would leave a poor thermoelectric."]}, "run_times": {"this_property": ["r²SCAN single point, 2 runs (5 atoms): 8 s (54 k-points) and 11 s (192 k-points) on 4 vCPUs (AMD EPYC).", "r²SCAN single point with band energies, 2 runs (5 atoms, 54 k-points): 7 s (bands at 7 k-points) and 12 s (bands at 40 k-points) on 4 vCPUs (AMD EPYC).", "r²SCAN+SOC single point with band energies, 2 runs (5 atoms, 54 k-points): 17 s (bands at 3 k-points) and 67 s (bands at 30 k-points) on 4 vCPUs (Intel Xeon).", "r²SCAN+SOC single point with band energies, 2 runs (5 atoms, 54 k-points): 11 s (bands at 45 k-points) and 22 s (bands at 80 k-points) on 16 vCPUs (Intel Xeon).", "BoltzTraP2, band interpolation and Boltzmann transport (5 atoms, 18 bands, 126 irreducible k-points): 10 s on 4 vCPUs (Intel Xeon).", "BoltzTraP2, band interpolation and search for valleys (5 atoms, 18 bands, 126 irreducible k-points): 8 s on 4 vCPUs (Intel Xeon).", "Together these used 18 vCPU-minutes."]}}